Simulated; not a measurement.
{"reaction": "SbH → Sb + H", "what": "Loss of H from antimony monohydride as a radical, in the gas", "about": "Each species is calculated as one uncharged molecule in vacuum, in its lowest form found, whatever its form in a real solid, liquid or vapour. Molecules are chosen to fill series, and some have never been made.", "series": ["Loss of H from MH as a radical, in the gas", "Loss of X from SbX as a radical, in the gas", "Loss of H from SbHₙ as a radical, in the gas"], "method": {"program": "The DFT code, in Gaussian basis sets, with all electrons and scalar relativity (X2C).", "structures": "Shapes, conformers and spins were searched with the learned potential OrbMol-v2. The lowest few of each spin were then relaxed in PBE0-D3(BJ), which also gave the harmonic vibrations. That used x2c-TZVPPall on C and H, and the energies' basis on other atoms.", "energies": "Single points on those structures, each with a search for lower electronic states, in x2c-TZVPPall (quadruple zeta from K on) with added diffuse functions, and with no counterpoise correction. Open shells are unrestricted, and so is a singlet where that lowers it. Each species has the spin that is lowest in ωB97M-V, which is the main method. ωB97M(2) is a double hybrid.", "CCSD(T)": "On restricted Hartree–Fock orbitals, in x2c-TZVPPall, plus MP2's change on going to x2c-QZVPPall with added diffuse functions. Hf to Hg instead have cc-pwCVTZ-PP and cc-pwCVQZ-PP, with core potentials. The valence is correlated, with any shells just under it, and the rest is frozen. It isn't extrapolated to a complete basis.", "thermal_terms": "An ideal gas at 1 bar, of rigid rotors with PBE0-D3(BJ)'s unscaled harmonic vibrations. The entropy of modes under about 100 cm⁻¹ is damped by Grimme's formula. Only one conformer counts, so entropies and free energies of floppy molecules are rough. All the methods share these terms, and the spin–orbit shift.", "charges_and_bond_orders": "Intrinsic charges and spin populations come from the DFT code's own form of intrinsic atomic orbitals, and bond orders are Wiberg–Mayer indices in similar orbitals.", "spin_orbit_coupling": "Its shift is that of self-consistent two-component PBE0, in a triple-zeta basis with spin–orbit core potentials on heavy atoms. A light degenerate radical has its first-order lowering instead, and a free F, Cl or Br atom has its hydride's shift plus that lowering (an atom's from the DFT code's built-in PBE atom)."}, "check_against_measurements": "On 36 measured main-group bond enthalpies (nearly all to H, halogens or alkyls, and none of them to Ga or In), ωB97M-V is off by a mean of 10 kJ/mol (3.1%), and passes the marks that were set beforehand. Its changes between like molecules are 18% off, and 40 of the 40 clear ones have the right sign. The other methods' mean errors are PBE0-D3(BJ) 4.7% on 39, r²SCAN-D4 5.4% on 39, ωB97M(2) 3.3%, CCSD(T) 3.3% on 38. Cases that the two ωB97M functionals were probably fitted to don't count for those.", "check_of_the_search": "Of 139 random reactions that were searched again, with 2.5 times the effort and other random starts, 0 of 263 species and 2 of 32 saddles came out over 4 kJ/mol lower. The largest fall in a barrier was 41 kJ/mol (13%). The reaction enthalpies moved by a mean of 0.1 kJ/mol (0.04%). That leaves out 1 whose repeat hadn't ended.", "products_less_reactants": {"enthalpy_at_298_K_kJ_per_mol": {"ωB97M-V": 246.6, "PBE0-D3(BJ)": 241.1, "r²SCAN-D4": 247.7, "ωB97M(2)": 242.9, "CCSD(T)": 238.8}, "agreement": "The 5 values agree on its sign. They span 9 kJ/mol, or 4% of ωB97M-V's.", "its_parts_kJ_per_mol": {"ωB97M-V electronic energy": 257.0, "spin–orbit shift": -1.6, "PBE0-D3(BJ) zero-point energy": -11.6, "heating to 298 K": 2.8}, "PBE0-D3(BJ)_entropy_at_298_K_J_per_mol_K": 83, "ωB97M-V_Gibbs_energy_at_1_bar_kJ_per_mol": {"298 K": 222, "500 K": 205, "700 K": 187}, "D3(BJ)_dispersion's_part_of_PBE0's_value_kJ_per_mol": 1.1}, "the_broken_bond_in_PBE0-D3(BJ)": {"ligand": "H", "distances_Å": {"Sb–H": 1.716}, "bond_order": 0.99, "relaxed_force_constant_N_per_m": 221, "ligand's_intrinsic_charge_e": -0.08, "ligand's_Bader_charge_e": -0.33, "electronic_energy_to_part_the_unrelaxed_fragments_kJ_per_mol": 251, "their_relaxation_afterwards_kJ_per_mol": {"the rest": 0, "the ligand": 0}}, "ceilings_on_the_rate": {"method": "A rough ceiling, as no path was searched: the equilibrium constant, times the rate at which the two products would rejoin if every collision of hard spheres 5 Å across did so, and at most kT/h. A barrier to rejoining, a change of spin or the need to line up makes the real rate lower, perhaps by powers of ten. It's the forward rate alone, in the high-pressure limit, so a small molecule at a reactor's pressure can be far slower, and a surface far faster. The rates aren't checked against measurements, and an error of 10 kJ/mol changes one 8-fold at 300 °C. The methods share their entropies, whose error can be tenfold too, and isn't in the spread.", "200 °C": {"log10_of_the_rate_per_s": {"ωB97M-V": -12.3, "PBE0-D3(BJ)": -11.6, "r²SCAN-D4": -12.4, "ωB97M(2)": -11.8, "CCSD(T)": -11.4}, "spread_across_methods_in_powers_of_ten": 1.0, "in_ωB97M-V": {"set_by": "the products' parting", "ΔH_kJ_per_mol": 248, "log10_of_the_prefactor_of_exp(−ΔH/RT)_per_s": 15.1}}, "300 °C": {"log10_of_the_rate_per_s": {"ωB97M-V": -7.5, "PBE0-D3(BJ)": -7.0, "r²SCAN-D4": -7.6, "ωB97M(2)": -7.2, "CCSD(T)": -6.8}, "spread_across_methods_in_powers_of_ten": 0.8, "in_ωB97M-V": {"set_by": "the products' parting", "ΔH_kJ_per_mol": 249, "log10_of_the_prefactor_of_exp(−ΔH/RT)_per_s": 15.1}}, "400 °C": {"log10_of_the_rate_per_s": {"ωB97M-V": -4.2, "PBE0-D3(BJ)": -3.8, "r²SCAN-D4": -4.3, "ωB97M(2)": -3.9, "CCSD(T)": -3.6}, "spread_across_methods_in_powers_of_ten": 0.7, "in_ωB97M-V": {"set_by": "the products' parting", "ΔH_kJ_per_mol": 249, "log10_of_the_prefactor_of_exp(−ΔH/RT)_per_s": 15.2}}}, "species": [{"species": "SbH", "name": "antimony monohydride", "formula": "HSb", "spin": "triplet", "⟨S²⟩_in_ωB97M-V": 2.005, "spins_tried": ["singlet", "triplet"], "starts_relaxed": {"by the learned potential": 18, "by DFT, until clearly higher": 2}, "in_PBE0-D3(BJ)": {"bonds_to_the_centre": [{"ligand": "H", "count": 1, "distances_Å": {"Sb–H": 1.716}, "bond_order": 0.99, "relaxed_force_constant_N_per_m": 221, "ligand's_intrinsic_charge_e": -0.08}], "centre's_charge_e": {"intrinsic": 0.08, "Bader": 0.33}, "centre's_intrinsic_spin_population": 2.05, "dipole_moment_D": 0.19, "highest_filled_level_eV": -6.46, "orbital_gap_eV": 3.59, "zero_point_energy_kJ_per_mol": 11.6, "entropy_at_298_K_J_per_mol_K": 212, "strongest_harmonic_infrared_bands_[cm⁻¹,km/mol]": [[1936, 176]], "atoms_Å": "Sb 0.000 0.000 0.000; H -1.532 -0.690 0.351"}}, {"species": "Sb", "name": "antimony atom", "formula": "Sb", "spin": "quartet", "⟨S²⟩_in_ωB97M-V": 3.751, "spins_tried": ["doublet", "quartet"], "electronic_energies_of_other_low_spins_over_this_one_kJ_per_mol": {"broken-symmetry doublet (a mixture of spins, with ⟨S²⟩ = 1.76 in ωB97M-V)": {"ωB97M-V": 51.6, "PBE0-D3(BJ)": 58.2, "r²SCAN-D4": 51.8, "ωB97M(2)": 62.8}}, "in_PBE0-D3(BJ)": {"centre's_intrinsic_spin_population": 3.0, "dipole_moment_D": 0.0, "highest_filled_level_eV": -6.52, "orbital_gap_eV": 3.9, "zero_point_energy_kJ_per_mol": 0.0, "entropy_at_298_K_J_per_mol_K": 180, "atoms_Å": "Sb 0.000 0.000 0.000"}}, {"species": "H", "name": "hydrogen atom", "formula": "H", "smiles": "[H]", "spin": "doublet", "⟨S²⟩_in_ωB97M-V": 0.75}], "run_times": ["search over shapes, conformers and spins, with the learned potential OrbMol-v2 (2 atoms): 10 s on 4 vCPUs (AMD EPYC).", "PBE0-D3(BJ) relaxations and vibrations, in the DFT code, 3 runs (1 to 2 atoms): 4 to 30 s each on 4 vCPUs (AMD EPYC, Intel Xeon).", "single points in four functionals, with PBE0's charges and bond orders, in the DFT code, 4 runs (1 to 2 atoms): 7 to 34 s each on 4 vCPUs (AMD EPYC, Intel Xeon).", "PBE0 single points without and with spin–orbit coupling, in the DFT code, 3 runs (1 to 2 atoms): 3 to 7 s each on 4 vCPUs (AMD EPYC).", "CCSD(T) in a triple-zeta basis, and MP2 in a quadruple-zeta one, in the DFT code, 3 runs (1 to 2 atoms): 2 to 8 s each on 4 vCPUs (AMD EPYC).", "PBE0-D3(BJ) single points of the two unrelaxed fragments, in the DFT code (1 atoms): 5 s on 4 vCPUs (AMD EPYC)."]}